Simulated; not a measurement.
{"series": "A molecule parts over two of the surface's atoms (the etchant: HF; the proton's relay: NH₃; the atoms to which its halves are drawn: a cation and NH₂)", "what_changes": "the surface and its site", "about": "These values are gathered from the members' own records, and the series may have further members that aren't given here. A pair of members is compared in the methods that have both. The methods disagree on it if two put it in opposite orders, each by more than any stated margin, and it's otherwise too close to tell if one is within that margin. Signs are counted likewise. A percentage is null where the mean size is within the margin. Agreement between methods doesn't show that they're right.", "quantities": [{"quantity": "the adsorption energy, in eV", "methods_and_checks": ["Plane-wave PAW DFT on slabs in VASP 6.6.1, with no zero-point terms. A learned potential proposed the structures, r²SCAN+rVV10 converged them, and any other method is a single point on those. This sort of step hasn't been checked against measurements. Where 17 saddles from the same search were set against experiments, mostly for small molecules on silicon and metals, r²SCAN+rVV10's energy from the gas was off by 0.38 eV on average (70% of their mean size), and too low in 16. These checks, and any counts of repeated searches, are from calculations in our DFT code, another code. The quickest 26 of 28 steps that were searched afresh in both codes had the same sort of outcome, though in one a search found only a part of the path. Their r²SCAN+rVV10 barriers and other energies differed by a mean 0.018 eV (under 2%), and by at most 0.05 eV but for two reaction energies (0.13 and 0.28 eV), whose searches probably found different products. The other 2 weren't compared. RPBE has no dispersion term, so can put a state that dispersion binds, as it does a large adsorbed molecule, far too high. The methods' agreement is therefore also counted without it."], "members": [{"member": "AlN(0001), with NH₂ on three in four of the top Al atoms and NH₃ on the rest; Al and NH₂", "note": "Its own record lists a doubt.", "r²SCAN+rVV10": -1.15, "HSE06-D3(BJ)": -1.05, "rev-vdW-DF2": -1.07, "RPBE": -0.55}, {"member": "AlN(10-10), with one NH₂ on each top Al and one H on each top N; Al and NH₂", "note": "Its own record lists a doubt. Its path starts with one bond already parted, for which no saddle was located.", "r²SCAN+rVV10": -1.23, "HSE06-D3(BJ)": -1.11, "rev-vdW-DF2": -1.11, "RPBE": -0.4}, {"member": "GaN(10-10), with one NH₂ on each top Ga and one H on each top N; Ga and NH₂", "note": "Its own record lists a doubt. Its path starts with one bond already parted, for which no saddle was located.", "r²SCAN+rVV10": -1.24, "HSE06-D3(BJ)": -1.12, "rev-vdW-DF2": -1.1, "RPBE": -0.39}], "agreement": {"margin": 0.03, "all methods but RPBE": {"on_each_member's_sign": {"agree": 3, "disagree": 0}, "on_each_pair's_order": {"agree": 1, "disagree": 0, "too_close_to_tell": 2}}, "all methods": {"on_each_member's_sign": {"agree": 3, "disagree": 0}, "on_each_pair's_order": {"agree": 0, "disagree": 2, "too_close_to_tell": 1}}, "HSE06-D3(BJ) against r²SCAN+rVV10": {"on_each_member's_sign": {"agree": 3, "disagree": 0}, "on_each_pair's_order": {"agree": 2, "disagree": 0, "too_close_to_tell": 1}, "mean_difference": 0.113, "mean_absolute_difference_as_percent_of_the_mean_size": 9.4, "mean_absolute_difference_in_changes_between_members_as_percent_of_their_mean_size": 22.2}, "rev-vdW-DF2 against r²SCAN+rVV10": {"on_each_member's_sign": {"agree": 3, "disagree": 0}, "on_each_pair's_order": {"agree": 1, "disagree": 0, "too_close_to_tell": 2}, "mean_difference": 0.113, "mean_absolute_difference_as_percent_of_the_mean_size": 9.4, "mean_absolute_difference_in_changes_between_members_as_percent_of_their_mean_size": 66.7}, "RPBE against r²SCAN+rVV10": {"on_each_member's_sign": {"agree": 3, "disagree": 0}, "on_each_pair's_order": {"agree": 0, "disagree": 2, "too_close_to_tell": 1}, "mean_difference": 0.76, "mean_absolute_difference_as_percent_of_the_mean_size": 63.0, "mean_absolute_difference_in_changes_between_members_as_percent_of_their_mean_size": 277.8}}}, {"quantity": "the reaction energy, in eV", "methods_and_checks": ["Plane-wave PAW DFT on slabs in VASP 6.6.1, with no zero-point terms. A learned potential proposed the structures, r²SCAN+rVV10 converged them, and any other method is a single point on those. This sort of step hasn't been checked against measurements. Where 17 saddles from the same search were set against experiments, mostly for small molecules on silicon and metals, r²SCAN+rVV10's energy from the gas was off by 0.38 eV on average (70% of their mean size), and too low in 16. These checks, and any counts of repeated searches, are from calculations in our DFT code, another code. The quickest 26 of 28 steps that were searched afresh in both codes had the same sort of outcome, though in one a search found only a part of the path. Their r²SCAN+rVV10 barriers and other energies differed by a mean 0.018 eV (under 2%), and by at most 0.05 eV but for two reaction energies (0.13 and 0.28 eV), whose searches probably found different products. The other 2 weren't compared. RPBE has no dispersion term, so can put a state that dispersion binds, as it does a large adsorbed molecule, far too high. The methods' agreement is therefore also counted without it."], "members": [{"member": "AlN(0001), with NH₂ on three in four of the top Al atoms and NH₃ on the rest; Al and NH₂", "note": "Its own record lists a doubt.", "r²SCAN+rVV10": -1.71, "HSE06-D3(BJ)": -1.55, "rev-vdW-DF2": -1.66, "RPBE": -1.95}, {"member": "AlN(10-10), with one NH₂ on each top Al and one H on each top N; Al and NH₂", "note": "Its own record lists a doubt.", "r²SCAN+rVV10": -1.44, "HSE06-D3(BJ)": -1.31, "rev-vdW-DF2": -1.37, "RPBE": -1.56}, {"member": "GaN(10-10), with one NH₂ on each top Ga and one H on each top N; Ga and NH₂", "note": "Its own record lists a doubt.", "r²SCAN+rVV10": -0.93, "HSE06-D3(BJ)": -0.84, "rev-vdW-DF2": -0.9, "RPBE": -1.09}], "agreement": {"margin": 0.03, "all methods but RPBE": {"on_each_member's_sign": {"agree": 3, "disagree": 0}, "on_each_pair's_order": {"agree": 3, "disagree": 0}}, "all methods": {"on_each_member's_sign": {"agree": 3, "disagree": 0}, "on_each_pair's_order": {"agree": 3, "disagree": 0}}, "HSE06-D3(BJ) against r²SCAN+rVV10": {"on_each_member's_sign": {"agree": 3, "disagree": 0}, "on_each_pair's_order": {"agree": 3, "disagree": 0}, "mean_difference": 0.127, "mean_absolute_difference_as_percent_of_the_mean_size": 9.3, "mean_absolute_difference_in_changes_between_members_as_percent_of_their_mean_size": 9.0}, "rev-vdW-DF2 against r²SCAN+rVV10": {"on_each_member's_sign": {"agree": 3, "disagree": 0}, "on_each_pair's_order": {"agree": 3, "disagree": 0}, "mean_difference": 0.05, "mean_absolute_difference_as_percent_of_the_mean_size": 3.7, "mean_absolute_difference_in_changes_between_members_as_percent_of_their_mean_size": 5.1}, "RPBE against r²SCAN+rVV10": {"on_each_member's_sign": {"agree": 3, "disagree": 0}, "on_each_pair's_order": {"agree": 3, "disagree": 0}, "mean_difference": -0.173, "mean_absolute_difference_as_percent_of_the_mean_size": 12.7, "mean_absolute_difference_in_changes_between_members_as_percent_of_their_mean_size": 15.4}}}]}